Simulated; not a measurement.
{"formula": "BiSc3S6", "space_group": "P2_1/m", "property": "large polarons", "method": {"name": "r²SCAN, by Fröhlich's model and Feynman's solution of it, from the band masses, the Born charges and the vibrations at Γ", "program": "dft", "known_error": "In our tests on six simple semiconductors and halides, the electrons' coupling lay within 20% of the value that follows from measurements in five (listed by Devreese, arXiv:cond-mat/0004497) and was half of it in CuCl (whose measured phonon we took from memory), and holes, edges of d or f bands and compounds of Pb, Bi or Po weren't tested."}, "notes": ["Spin–orbit coupling is left out. Where an edge is made of the levels of Bi, other than s levels, it can change that carrier's mass severalfold, and the other values change with the mass.", "Masses are in electron masses, at the polar phonons' energy from each band edge, and α is the Fröhlich coupling. The model leaves out short-range forces, which can trap a carrier whatever its α.", "Here k is in the reciprocal vectors of the cell that is given.", "The remaining notes are on the crystal's structure and ground state.", "Without spin–orbit coupling, the gap in r²SCAN of a compound of Pb, Bi or Po can be far wider than the real one, as it is in PbTe and Bi₂Te₃.", "With spin–orbit coupling a gap in r²SCAN is usually too narrow, so it needn't be nearer the real one than the gap without."], "structure": {"cell": {"a": 10.748, "b": 3.813, "c": 10.882, "beta": 109.63}, "sites": [["Bi", "2e", 0.0355, 0.25, 0.1917], ["Sc", "2e", 0.1607, 0.25, 0.5858], ["Sc", "2e", 0.4416, 0.25, 0.337], ["Sc", "2e", 0.6693, 0.25, 0.9953], ["S", "2e", 0.1223, 0.25, 0.97], ["S", "2e", 0.3911, 0.25, 0.5576], ["S", "2e", 0.4801, 0.25, 0.1144], ["S", "2e", 0.7215, 0.25, 0.7715], ["S", "2e", 0.7976, 0.25, 0.247], ["S", "2e", 0.9197, 0.25, 0.5837]], "relaxed_in": "r²SCAN", "starting_structure": "a calculated one from the Alexandria database"}, "values": {"electron_frohlich_coupling": 2.31, "electron_polaron_binding_meV": 73, "electron_polaron_mass_m_e": 2.4, "hole_frohlich_coupling": 1.88, "hole_polaron_binding_meV": 58, "hole_polaron_mass_m_e": 1.3, "mean_longitudinal_polar_phonon_meV": 30}, "ground_state": {"method": "r²SCAN", "program": "dft", "energy_above_hull_meV_per_atom": 47, "magnetic_order": "none"}, "notes_on_the_results": {"notes": ["ε∞ is 9.18 and ε₀ is 44.0, and 1/ε∞ − 1/ε₀, as a mean over directions, is 0.0849. The longitudinal polar modes that screen most lie between 9 and 47 meV. One mean stands for them only roughly.", "Electrons, at Γ: the conductivity mass is 1.2, and α uses ⟨√m⟩² = 1.5. Summed over the polar modes, α is 2.31, and with a mean phonon of 31 meV the length √(ħ/2mω) is 9.0 Å. The polaron is bound by 73.4 meV, and its mass is 2.4. With the band's anisotropy, the coupling is taken to add to the polaron's mass as α = 3.22 would in a round band. By direction and band, the masses run from about 0.52 to 5.9 or more, so one mass stands for them only roughly.", "Holes, at a point near k = (0.34, 0, −0.05): the conductivity mass is 0.86, and α uses ⟨√m⟩² = 0.97. Summed over the polar modes, α is 1.88, and with a mean phonon of 30 meV the length √(ħ/2mω) is 11.4 Å. The polaron is bound by 58.5 meV, and its mass is 1.3. With the band's anisotropy, the coupling is taken to add to the polaron's mass as α = 2.16 would in a round band. By direction and band, the masses run from about 0.46 to 2.2 or more, so one mass stands for them only roughly."]}, "run_times": {"this_property": ["r²SCAN DFPT Γ-point phonons, permittivity and Born charges with their ground state (20 atoms, 40 k-points, further k-points of its own for the field's response): 72 s on 16 vCPUs (AMD EPYC).", "r²SCAN DFPT Γ-point phonons with their ground state (20 atoms, 144 k-points): 2.4 min on 16 vCPUs (AMD EPYC).", "r²SCAN single point with band energies, 4 runs (20 atoms, 24 k-points): from 7 s (bands at 21 k-points) to 46 s (bands at 196 k-points) on 16 vCPUs, summing to 96 s.", "Together these used 83 vCPU-minutes."]}}